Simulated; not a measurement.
{"formula": "CsSr2Br5", "space_group": "Immm", "property": "refractive index and optical absorption", "method": {"name": "r²SCAN+rVV10 by independent particles, moved to HSE06's gap, without excitons, local fields, phonons or spin–orbit coupling", "program": "dft", "known_error": "In our tests on 54 crystals with direct gaps over 1.2 eV, it missed the refractive index measured below the gap by 3% on average, while Abbe numbers were about a quarter too high, and absorption near the edge was often only half the measured."}, "notes": ["The onsets rest on HSE06's gap, which is too narrow in such halides, and leave out excitons, which lower a real edge and so take back part of that error. In our tests on five, that gap lay from 1.5 eV under the measured edge of absorption to 0.3 above it.", "The remaining notes are on the crystal's structure and ground state.", "The gap of a halide in r²SCAN+rVV10 is typically 25 to 35% too narrow, by our tests."], "caution": "Some of these results are doubtful; see the notes after them.", "structure": {"cell": {"a": 4.606, "b": 7.687, "c": 16.035}, "sites": [["Cs", "2a", 0, 0, 0], ["Sr", "4j", 0.5, 0, 0.3141], ["Br", "2d", 0.5, 0, 0.5], ["Br", "8l", 0, 0.2628, 0.3454]], "relaxed_in": "r²SCAN+rVV10", "starting_structure": "a calculated one from the Alexandria database"}, "values": {"refractive_index_at_long_wavelengths": 1.76, "electronic_permittivity": 3.1, "refractive_index_at_589_nm": 1.79, "refractive_index_at_589_nm_by_polarisation": {"along a": 1.78, "along b": 1.8, "along c": 1.8}, "birefringence_at_long_wavelengths": 0.019, "birefringence_at_589_nm": 0.021, "abbe_number": 36, "onset_of_direct_absorption_at_1_per_μm_eV": 5.41, "onset_above_band_gap_eV": 0.26, "onset_of_direct_absorption_at_10_per_μm_eV": 6.42, "direct_absorption_at_589_nm_per_μm": 0, "efficiency_of_an_ideal_solar_cell_0.5_μm_thick_by_direct_absorption_percent": 0.0}, "ground_state": {"method": "r²SCAN+rVV10", "program": "dft", "energy_above_hull_meV_per_atom": 28, "magnetic_order": "none"}, "notes_on_the_results": {"notes": ["Every transition is moved up by 0.63 eV, which makes the least direct gap 5.15 eV, as in HSE06. That is also its band gap.", "The transition across r²SCAN+rVV10's least direct gap, at Γ, is weak: its Kane energy 2|p|²/m is 0.88 eV, as a mean over polarisations (2.7 along a, 0.00 along b and 0.00 along c). The first transition at that point whose mean Kane energy is 1 eV or more lies 0.42 eV higher.", "Some polarisation reaches 1 per μm at 5.22 eV, and at 5.58 eV all of them do, a spread of 0.36 eV. By axis, it is first reached at 5.22 eV along a, 5.49 eV along b and 5.58 eV along c.", "Up to 12 eV, the mean ε₂, smoothed by 0.1 eV, has a peak of 5.7 at 8.1 eV.", "Spin–orbit coupling, which is left out, narrows the band gap by 0.09 eV, and may move the onsets by as much.", "The remaining notes are on the crystal's structure and ground state.", "The crystal lies 28 meV per atom above another structure of this formula, one built by analogy with a form of Sr₂InBr₅, in space group P2_1/c."]}, "run_times": {"this_property": ["HSE06 single point with band energies, 2 runs (8 atoms, 32 k-points): 6 s (bands at 1 k-point) and 11 s (bands at 3 k-points) on 16 vCPUs (AMD EPYC).", "r²SCAN+rVV10 single point with independent-particle optics (8 atoms, 60 k-points, 30-point k-mesh for the optics, 91 bands, k·p interpolation between the k-points): 72 s on 4 vCPUs (Intel Xeon).", "r²SCAN+rVV10 single point with independent-particle optics (8 atoms, 60 k-points, 1 k-point for the optics, 37 empty bands): 22 s on 4 vCPUs (AMD EPYC).", "Together these used 11 vCPU-minutes."]}}